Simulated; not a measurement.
{"formula": "C32H36AsClNO4Rh", "space_group": "P1", "property": "spin–orbit splittings at the band edges", "method": {"name": "r²SCAN with spin–orbit coupling", "program": "dft", "known_error": "In our tests on 11 semiconductors with no atom heavier than tellurium, r²SCAN's split-off energies were typically 5% under the measured ones (in Carrier and Wei, arXiv:cond-mat/0403409), while its gaps are usually too narrow, and its spin splittings have had only one test against measurement (Sakano et al., arXiv:1205.3005)."}, "notes": ["The bands, and so the gap, were made self-consistent with spin–orbit coupling, with no atom moved.", "Coordinates of k are in the reciprocal axes of the conventional cell.", "The remaining notes are on the crystal's structure and ground state.", "In a crystal of molecules, the gap in r²SCAN+rVV10 was typically 35 to 45% narrower than by G₀W₀ in our tests."], "caution": "The crystal's structure or ground state is in some doubt; see the notes after the results.", "values": {"r²SCAN_gap_without_the_coupling_eV": 2.93, "r²SCAN_gap_with_the_coupling_eV": 2.91, "valence_top_at": "zone-boundary point k = (0, 0, 0.5)", "conduction_bottom_at": "near k = (−0.08, 0.33, 0.42)", "valence_spin_splitting_meV": 0, "valence_spin_splitting_coefficient_α_eV_Å": "under 0.05", "conduction_spin_splitting_meV": 11, "conduction_spin_splitting_coefficient_α_eV_Å": 0.07}, "structure": {"cell": {"a": 8.156, "b": 9.393, "c": 10.689, "alpha": 87.83, "beta": 70.53, "gamma": 68.84}, "sites": [["N", "1a", 0.0339, 0.0022, -0.0069], ["H", "1a", 0.0325, 0.6257, 0.8218], ["H", "1a", -0.0116, 0.2123, 0.4739], ["H", "1a", 0.0803, 0.4657, 0.2322], ["H", "1a", 0.0745, 0.1914, 0.2377], ["H", "1a", 0.1057, 0.8925, 0.0076], ["H", "1a", 0.0579, 0.7374, 0.448], ["H", "1a", 0.2218, 0.0012, 0.1703], ["H", "1a", 0.1482, 0.1637, 0.6397], ["H", "1a", 0.2185, 0.6905, 0.6151], ["H", "1a", 0.1762, 0.4873, 0.5127], ["H", "1a", 0.263, 0.906, 0.7101], ["H", "1a", 0.438, 0.3727, 0.9967], ["H", "1a", 0.3084, 0.4187, 0.8862], ["H", "1a", 0.3447, 0.4298, 0.2681], ["H", "1a", 0.3296, 0.3454, 0.6688], ["H", "1a", 0.3991, 0.799, 0.243], ["H", "1a", 0.5034, 0.2402, 0.8572], ["H", "1a", 0.4592, 0.5911, 0.7848], ["H", "1a", 0.4712, 0.8437, 0.8247], ["H", "1a", 0.559, 0.8429, 0.1064], ["H", "1a", 0.5206, 0.6284, 0.4183], ["H", "1a", 0.5616, 0.9828, 0.2856], ["H", "1a", 0.6031, 0.5434, 0.2285], ["H", "1a", 0.6179, 0.984, 0.9098], ["H", "1a", 0.6545, 0.2248, 0.1818], ["H", "1a", 0.6666, 0.5799, 0.0611], ["H", "1a", 0.5751, 0.6575, 0.5575], ["H", "1a", 0.6291, 0.8786, 0.4791], ["H", "1a", 0.6453, 0.148, 0.5839], ["H", "1a", 0.7372, 0.3525, 0.7629], ["H", "1a", 0.7912, 0.959, 0.7509], ["H", "1a", 0.7873, 0.405, 0.4012], ["H", "1a", 0.9275, 0.2281, 0.067], ["H", "1a", 0.8924, 0.506, 0.4631], ["H", "1a", 0.9706, 0.5513, 0.0536], ["H", "1a", 1.02, 0.371, 0.784], ["Rh", "1a", 0.898, 0.7635, 0.2407], ["C", "1a", 0.0548, 0.1263, 0.0526], ["C", "1a", 0.0136, 0.9769, 0.4504], ["C", "1a", 0.0841, 0.0897, 0.1856], ["C", "1a", 0.0382, 0.0976, 0.5042], ["C", "1a", 0.0774, 0.8305, 0.4912], ["C", "1a", 0.2103, 0.1714, 0.9552], ["C", "1a", 0.1275, 0.0711, 0.5979], ["C", "1a", 0.1672, 0.8047, 0.5846], ["C", "1a", 0.193, 0.9246, 0.6374], ["C", "1a", 0.3877, 0.3262, 0.9323], ["C", "1a", 0.3162, 0.4007, 0.4742], ["C", "1a", 0.4092, 0.3667, 0.3374], ["C", "1a", 0.402, 0.322, 0.5622], ["C", "1a", 0.5471, 0.7836, 0.1972], ["C", "1a", 0.5869, 0.5976, 0.79], ["C", "1a", 0.5931, 0.7399, 0.8127], ["C", "1a", 0.5869, 0.2526, 0.2888], ["C", "1a", 0.6054, 0.8589, 0.2878], ["C", "1a", 0.5804, 0.2091, 0.5141], ["C", "1a", 0.6662, 0.6121, 0.1584], ["C", "1a", 0.626, 0.6483, 0.4489], ["C", "1a", 0.6442, 0.7978, 0.4016], ["C", "1a", 0.6742, 0.1742, 0.3771], ["C", "1a", 0.7414, 0.4644, 0.7776], ["C", "1a", 0.7543, 0.7511, 0.8224], ["C", "1a", 0.7555, 0.9071, 0.845], ["C", "1a", 0.8128, 0.5125, 0.3969], ["C", "1a", 0.8653, 0.5738, 0.1526], ["C", "1a", 0.8968, 0.0276, 0.9416], ["C", "1a", 0.9016, 0.475, 0.7892], ["C", "1a", 0.9089, 0.6174, 0.8105], ["C", "1a", 0.9302, 0.5262, 0.2581], ["As", "1a", 0.911, 0.0021, 0.3081], ["O", "1a", 0.2628, 0.2581, 0.0176], ["O", "1a", 0.2722, 0.1378, 0.836], ["O", "1a", 0.7897, 0.1532, 0.9302], ["O", "1a", 0.8922, 0.8931, 0.9057], ["Cl", "1a", 0.2201, 0.6847, 0.1085]], "relaxed_in": "r²SCAN+rVV10", "starting_structure": "a measured one from the Crystallography Open Database"}, "ground_state": {"method": "r²SCAN+rVV10", "program": "dft", "energy_above_hull_meV_per_atom": 195, "magnetic_order": "none"}, "notes_on_the_results": {"notes": ["Without the coupling, neither edge is a threefold level that lies clear of the other bands, so no split-off energy is given.", "Spins at the valence edge: the band's two branches lie within 1 meV of each other. Near the zone-boundary point k = (0, 0, 0.5) they have no splitting that is linear in k, or one with a coefficient under 0.05 eV Å. The fit gives about 0.013, which is too small to be resolved here.", "Spins at the conduction edge: the band's two branches lie 11 meV apart. The edge lies 0.121 Å⁻¹ from the zone-boundary point k = (0, 0.5, −0.5), where time reversal makes them meet, and 1.1 meV lower than the band there. Near that point they part by 2αk, with a linear coefficient α of 0.07 eV Å roughly along [1 −2 0] and next to nothing across it. The spins keep mostly to one axis, roughly along [2 1 −1]. Their component along it makes up 99% of their squared length, with each direction of k weighted by its splitting squared. Rashba's pattern makes up 49% of the spins' squared length, with the same weights.", "The remaining notes are on the crystal's structure and ground state.", "The crystal's relaxation moved far from the starting structure.", "Its volume ends 8% smaller than in the measured structure from which it began. The calculation leaves out thermal and zero-point expansion."]}, "run_times": {"this_property": ["r²SCAN single point, 2 runs (76 atoms): 18 s (18 k-points) and 67 s (60 k-points) on 16 vCPUs (Intel Xeon).", "r²SCAN single point with band energies, 2 runs (76 atoms, 18 k-points): 37 s (bands at 70 k-points) and 37 s (bands at 14 k-points) on 16 vCPUs.", "r²SCAN+SOC single point with band energies (76 atoms, 18 k-points, with a search for the band edges over many further k-points): 2.3 min on 16 vCPUs (AMD EPYC).", "Together these used 79 vCPU-minutes."]}}